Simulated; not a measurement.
{"formula": "Ba6RhAu2O", "space_group": "P2_1/c", "property": "electric field gradients and quadrupole couplings", "method": {"name": "r²SCAN", "program": "dft", "known_error": "These runs use's own PAW data, which differ from the ground state's."}, "notes": ["The gradients are for atoms at rest. Vzz is the tensor's principal value of largest size. A coupling is the size of eQVzz/h, for the isotope's tabulated quadrupole moment Q (Stone, IAEA, INDC(NDS)-0833, 2021). A site's number counts its element's sites in the structure's order.", "Spin–orbit coupling is left out, which can move the gradients at and beside Au. In our tests it moved some heavy elements' by next to nothing, and Bi's in Bi₂Se₃ by over half.", "At Ba1, Ba2, Ba3, Rh and O, a coarser mesh of k-points may change the gradient by up to a quarter, or by 0.04 × 10²¹ V/m² where it is small."], "values": {"sites": {"Ba1": {"Vzz_1e21_V_per_m2": -12.9, "asymmetry": 0.18, "isotope": "137Ba", "quadrupole_coupling_size_MHz": 73.4, "highest_NQR_line_MHz": 36.9}, "Ba2": {"Vzz_1e21_V_per_m2": -11.0, "asymmetry": 0.33, "isotope": "137Ba", "quadrupole_coupling_size_MHz": 62.6, "highest_NQR_line_MHz": 31.9}, "Ba3": {"Vzz_1e21_V_per_m2": -12.8, "asymmetry": 0.42, "isotope": "137Ba", "quadrupole_coupling_size_MHz": 72.9, "highest_NQR_line_MHz": 37.5}, "Rh": {"Vzz_1e21_V_per_m2": -1.74, "asymmetry": 0.55}, "Au": {"Vzz_1e21_V_per_m2": 8.39, "asymmetry": 0.63, "Vzz_axis": "towards a neighbouring Ba", "isotope": "197Au", "quadrupole_coupling_size_MHz": 111, "highest_NQR_line_MHz": 59.0}, "O": {"Vzz_1e21_V_per_m2": 1.29, "asymmetry": 0.43, "isotope": "17O", "quadrupole_coupling_size_MHz": 0.799, "highest_NQR_line_MHz": 0.232}}}, "structure": {"cell": {"a": 7.559, "b": 8.278, "c": 13.34, "beta": 124.35}, "sites": [["Ba", "4e", 0.1447, 0.1789, 0.4467], ["Ba", "4e", 0.2678, 0.6939, 0.4424], ["Ba", "4e", 0.3754, 0.0297, 0.2628], ["Rh", "2a", 0, 0, 0], ["Au", "4e", 0.2081, 0.0961, 0.7484], ["O", "2d", 0.5, 0, 0.5]], "relaxed_in": "r²SCAN", "starting_structure": "a calculated one from the Alexandria database"}, "ground_state": {"method": "r²SCAN", "program": "dft", "energy_above_hull_meV_per_atom": 65, "magnetic_order": "none"}, "notes_on_the_results": {"notes": ["By Löwdin's projections in the DFT code, Au's d orbitals hold 9.71 electrons, and dxy + dx²−y² − (dxz + dyz)/2 − dz² is +0.01, with z along the axis of Vzz. These counts move charge from anions to cations, so they compare only between sites with like neighbours, and to about 0.03 electron. A positive imbalance makes Vzz more positive, but uneven p orbitals, which aren't counted, often outweigh it.", "The gradient at Au is less sure than the known error says. Those of linear gold(I) were 11 to 38% too small, and those of square-planar gold(III) up to 1.9 mm/s off, most of all where the measured one is near zero."]}, "run_times": {"this_property": ["r²SCAN single point with electric field gradients (20 atoms, 294 k-points): 43 s on 16 vCPUs (Intel Xeon).", "r²SCAN single point with electric field gradients on a coarser k-mesh as a check (20 atoms, 140 k-points): 3.8 min on 4 vCPUs (Intel Xeon).", "r²SCAN single point (20 atoms, 140 k-points): 34 s on 16 vCPUs (AMD EPYC).", "Together these used 36 vCPU-minutes."]}}